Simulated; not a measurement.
{"step": "Rh(acac)3* → Rh(acac)2* + acac*", "covered_by": "H*, 12 in the cell, or 7.6 a nm²", "abbreviations": {"acac": "acetylacetonate, C5H7O2"}, "face": "Rh(111)", "about": "Part of a network of reactions for the thermal atomic layer deposition of Rh on itself. The slab was cut from the crystal at rev-vdW-DF2's lattice (a = 3.811 Å), and is 6.6 Å thick, with its lowest 50% of atoms held. In rev-vdW-DF2's tests of this slab with Cl, CO and an adatom, a finer k-mesh than the energies' moved an energy of adsorption by up to 0.01 eV (0.6%), a wider cell (where the site was the same) by 0.04 eV (2.1%), and more held layers by 0.06 eV (3.0%), where the percentages are of those energies' mean size. The clean slab has no moment in rev-vdW-DF2, but r²SCAN+rVV10 has a magnetic state that is 3 meV an atom lower, which isn't used.", "method": "Plane-wave PAW DFT in our DFT code. rev-vdW-DF2 made the structures and vibrations, from starts that learned potentials proposed, and r²SCAN+rVV10, optB88-vdW and RPBE are single points on those structures. optB88-vdW is close kin to rev-vdW-DF2, so their agreement shows little. RPBE has no dispersion, so it binds large fragments too weakly, to the slab and to each other. A star marks what is adsorbed. Energies are electronic, with no zero-point energy unless they say so. PET-MAD ran with D3 dispersion. The slab is Rh100, with its lowest 50 atoms held, in a cell of 1.57 nm² by 27.5 Å, with a dipole correction. Its k-mesh is 2×2 shifted for structures and 3×3 for energies, which are extrapolated from a Gaussian smearing of 0.2 eV. Each energy had a search for lower electronic states. rev-vdW-DF2's also tested for a magnet, and the other methods have spin only where it found one. In a bond or a structure the slab's atoms are marked (s) and the layer's (l), and z is from the slab's highest atom under the layer alone. Atoms count as bonded within 1.22 times the sum of their covalent radii plus 0.1 Å, and hollows of different stacking aren't told apart. Wavenumbers are with the slab held still, so by the reduced mass the stretch of a bond to one of its atoms is too low, by up to about half where that atom is much the lighter. The layer is held still too, so the stretch of a heavy atom's bond to one of its light atoms can be several times too low. The layer's copies are spectators, and whatever the equation names is added to them. Every structure has that same count, which stay whole on the slab but are arranged anew, and its energy is taken against the layer alone, as its own search arranged it, which needn't be the lowest way. What is added can squeeze the spectators into the rest of a small cell, which can cost more than on a wide face at this coverage. Only a metal atom that is added, bare or in a complex, may bond to spectators, and not if one of its ligands is their like. Any other bond to one counts as another species, and so as another step. Whether such a layer would form, or last at a process's temperature, isn't tested here. Each reactant and product is at its lowest found, in a cell of its own with the whole layer. But Rh(acac)3* was sought by landing the free molecule, so a lower form may lie behind a barrier. A path may pass through such a form, and the values still count from the given one.", "the_layer_alone_in_rev-vdW-DF2": {"copies_by_their_bonds": {"H to 3 Rh": 12}}, "search": "The learned potential PET-MAD began 64 scans, tried tops in 112 further arrangements of the spectators, and refined the lowest. DFT tried 3 of its lowest paths, and a lower one may exist. Moves between sites, of the spectators too, are taken to be faster than the step.", "known_errors": ["Against 15 barriers of small molecules on Ru, Rh, Ir and NiAl, derived from measurements (three are those of functionals that match molecular beams, one of them RPBE), the mean absolute error was 0.41 eV (46% of the mean size) in rev-vdW-DF2, 0.50 (55%) in r²SCAN+rVV10, 0.35 (39%) in optB88-vdW and 0.16 (18%) in RPBE. On average rev-vdW-DF2 put the 7 from the gas 0.56 eV (77%) too low, the 5 splittings on the surface 0.29 eV (31%) too low and the 3 recombinations 0.28 eV (22%) too high. In rev-vdW-DF2, 29 differences between them of over 0.2 eV (0.87 on average) were 58% off, and 86% had the right sign. So rev-vdW-DF2 missed our pass mark (0.2 eV and 25%, with differences under 50% off and 85% right in sign). RPBE met it. Trends between faces are barely tested. No measured case had a halogen, a precursor or a large ligand, or was on Mo or a silicide.", "In all 26 whole reactions that were checked against tabulated enthalpies (of metal halides, carbonyls and RuO₄), all four methods put the way from the gaseous precursor to the film too far uphill, by a mean 1.6 to 1.9 eV a molecule (47% to 57% of the mean size). Their spread doesn't show this error, and how it's shared among the steps is unknown.", "That check is of clean faces. Among spectators only two values were checked, water's binding among O on Ru and CO's barrier to burning among O on Rh (with 0.44 of a layer, against the measured 0.5), and the mean absolute error was 0.18 eV (20% of the mean size) in rev-vdW-DF2, 0.33 (37%) in r²SCAN+rVV10, 0.18 (21%) in optB88-vdW and 0.27 (30%) in RPBE. These are too few for a pass.", "A lower arrangement may exist. A fragment that is no step's reactant has seldom had such a start.", "Of 161 random states and tops on covered faces, a search twice as long from another seed found one lower by over 0.1 eV for 29 (18%), by 1.12 eV at most, and only a higher one for 25. It found one for 1 of the 2 that had none.", "In 14 random cases with no spin in the narrower cells, VASP's r²SCAN+rVV10 gave the saddles' heights over their two ends within 0.008 eV of this program's on average (1.0% of their mean size), and 0.04 eV at worst."], "outcome": "On the lowest proposed path DFT found no saddle, and its products relaxed straight back to the reactants. The path may rise further, so the barrier is a lower bound for it. The top is no stationary point: DFT relaxed it with its reacting coordinates held where PET-MAD's path was highest, and with springs on any other bond within the adsorbate that was about to part.", "top_above_the_reactants_eV": {"covered": {"rev-vdW-DF2": 1.26, "r²SCAN+rVV10": 1.47, "optB88-vdW": 1.21, "RPBE": 1.18, "range": "0.29 eV, 23% of their mean size (0.26 eV without RPBE)"}}, "top_above_the_free_molecule_eV": {"covered": {"rev-vdW-DF2": -0.95, "r²SCAN+rVV10": -1.6, "optB88-vdW": -1.09, "RPBE": 3.11, "range": "4.71 eV, 279% of their mean size (0.65 eV without RPBE)", "signs": "differ, but only by RPBE's"}}, "rates": {"about": "By transition-state theory, at kT/h over the highest in free energy of the top and the two sides, with no tunnelling, diffusion or count of equivalent paths. Where two fragments meet, a constant is per site, and is to be multiplied by both coverages. The adsorbate's atoms vibrate harmonically on a rigid slab, with imaginary modes and those under 50 cm⁻¹ raised to that, which understates the entropy of what is loosely bound. They leave out the layer's own vibrations and the entropy of its arrangements. The products apart have no energy here, so no rise to them is counted.", "°C": [200, 300, 400], "forward": {"rev-vdW-DF2_zero_point_change_to_the_top_eV": -0.05, "rev-vdW-DF2_prefactor_over_the_top_at_300_°C_per_s": "1.4e+13", "log10_rate_constant_per_s": {"rev-vdW-DF2": [0.1, 2.5, 4.1], "r²SCAN+rVV10": [-2.1, 0.6, 2.5], "optB88-vdW": [0.7, 2.9, 4.5], "RPBE": [1.0, 3.2, 4.7], "range": [3.1, 2.6, 2.2], "range_without_RPBE": [2.8, 2.3, 2.0]}}, "from_the_gas": {"about": "Of an ideal gas that is trapped at every collision, and then either leaves or takes this step, on 15 sites a nm². It assumes a free way to where the path begins, which may be a ready hole in the layer, so the real chance may be orders of magnitude lower.", "collisions_per_site_and_s_at_10_Pa": [4000.0, 3700.0, 3400.0], "log10_chance_per_collision_if_the_way_in_is_free": {"rev-vdW-DF2": [0.0, -0.8, -2.0], "r²SCAN+rVV10": [0.0, 0.0, 0.0], "optB88-vdW": [0.0, -0.1, -1.0], "RPBE": [-42.0, -36.4, -32.4], "range": [42.0, 36.4, 32.4], "range_without_RPBE": [0.0, 0.8, 2.0]}}}, "in_rev-vdW-DF2": {"apart": {"Rh(acac)3*": "C to 1 Rh (×5); O to 1 Rh (×3)"}, "along_the_path": {"before": {"eV_against_the_top_on_the_structures_mesh": -0.19, "parting_Rh1–O43_Å": 2.42, "bonded": "C to 1 Rh (×5); O to 1 Rh (×2); O to 2 Rh"}, "top": {"eV_against_the_top_on_the_structures_mesh": 0.0, "parting_Rh1–O43_Å": 2.72, "bonded": "C to 1 Rh (×5); O to 1 Rh (×3)"}}, "at_the_top": {"bonds_to_the_slab_Å": {"C8–Rh(s)": [2.2], "C10–Rh(s)": [2.15], "O15–Rh(s)": [2.08], "C34–Rh(s)": [2.25], "O35–Rh(s)": [2.03], "C36–Rh(s)": [2.18], "C38–Rh(s)": [2.23], "O43–Rh(s)": [2.08]}, "own_bonds_Å": {"C2–C6": 1.5, "Rh1–O7": 2.01, "C6–O7": 1.26, "C6–C8": 1.46, "C8–C10": 1.49, "C10–C11": 1.52, "Rh1–O15": 2.04, "C10–O15": 1.39, "C16–C20": 1.51, "Rh1–O21": 2.0, "C20–O21": 1.28, "C20–C22": 1.41, "C22–C24": 1.41, "C24–C25": 1.5, "Rh1–O29": 1.99, "C24–O29": 1.28, "C30–C34": 1.51, "Rh1–O35": 2.38, "C34–O35": 1.36, "C34–C36": 1.47, "C36–C38": 1.45, "C38–C39": 1.51, "C38–O43": 1.33}, "bader_charge_e": -0.78, "bader_charges_e": {"Rh1": 1.14, "C2": 0.01, "C6": 0.8, "O7": -1.05, "C8": -0.12, "C10": 0.46, "C11": 0.03, "O15": -0.97, "C16": 0.02, "C20": 0.73, "O21": -1.06, "C22": -0.05, "C24": 0.75, "C25": 0.02, "O29": -1.04, "C30": 0.03, "C34": 0.52, "O35": -0.97, "C36": -0.09, "C38": 0.61, "C39": 0.01, "O43": -1.01}, "work_function_eV": {"the_layer_alone": 5.48, "with_it": 4.24}, "moment_of_the_cell_μB": 0.85, "wavenumbers_cm-1": "89i 39 56 67 71 80 89 95 100 104 106 118 121 134 156 169 177 181 186 195 208 215 219 222 240 253 256 259 269 274 288 292 311 316 323 375 379 423 434 438 446 449 463 527 532 535 573 583 602 604 630 648 669 672 772 812 822 838 848 887 925 929 936 940 953 974 985 989 993 1001 1008 1009 1010 1014 1016 1076 1086 1155 1159 1172 1184 1209 1253 1260 1312 1336 1336 1337 1339 1344 1348 1376 1377 1384 1406 1408 1412 1413 1416 1417 1422 1422 1424 1428 1439 1484 1505 1515 2822 2868 2900 2929 2938 2939 2945 2952 2992 2999 3001 3002 3004 3007 3029 3033 3035 3045 3047 3050 3105", "to_the_nearest_spectators_Å": ["H3–H(l) 2.26", "H28–H(l) 2.51", "H33–H(l) 2.56"], "structure_Å": "Rh1 0.00 0.00 3.36; C2 -4.18 0.96 3.41; H3 -4.78 1.77 2.98; H4 -4.26 0.96 4.50; H5 -4.58 -0.01 3.05; C6 -2.72 1.05 3.04; O7 -1.96 0.29 3.71; C8 -2.27 2.04 2.07; H9 -2.99 2.89 2.08; C10 -0.86 2.56 2.08; C11 -0.51 3.58 3.15; H12 0.49 3.98 2.99; H13 -1.24 4.40 3.18; H14 -0.52 3.06 4.13; O15 0.10 1.56 2.04; C16 0.77 -2.88 6.42; H17 1.67 -3.17 6.97; H18 0.35 -3.76 5.91; H19 0.01 -2.55 7.15; C20 1.02 -1.78 5.42; O21 -0.01 -1.44 4.75; C22 2.31 -1.24 5.30; H23 3.08 -1.65 5.95; C24 2.71 -0.21 4.42; C25 4.14 0.24 4.39; H26 4.17 1.34 4.36; H27 4.72 -0.13 5.23; H28 4.59 -0.11 3.44; O29 1.94 0.39 3.59; C30 -2.46 -3.06 3.19; H31 -2.63 -4.15 3.27; H32 -2.10 -2.67 4.16; H33 -3.42 -2.57 2.96; C34 -1.43 -2.74 2.13; O35 -1.26 -1.41 1.92; C36 -0.22 -3.57 2.10; H37 -0.36 -4.58 2.50; C38 1.16 -3.10 2.14; C39 2.18 -3.99 2.81; H40 1.93 -5.06 2.74; H41 3.19 -3.82 2.37; H42 2.25 -3.69 3.87; O43 1.52 -1.83 2.04; Rh(s) -2.28 1.15 0.06; Rh(s) -0.86 3.41 0.11; Rh(s) 0.46 1.16 0.04; Rh(s) -2.15 -3.49 0.13; Rh(s) -0.90 -1.17 -0.06; Rh(s) 0.52 -3.59 0.06; Rh(s) 1.82 -1.28 0.06; H(l) -4.96 2.70 0.93; H(l) 4.51 0.30 0.97; H(l) -4.91 -1.97 0.97"}}, "notes": ["The clean face's top is no saddle.", "In RPBE the reactant lies above the free molecule at this structure, so barriers and rates from that state mean little there."], "doubts": ["The barrier to getting through the layer from the gas has no estimate here, and may be what limits this step.", "Some of these results are doubtful; see the notes after them."], "notes_on_the_results": {"doubts": ["The top has a moment, but r²SCAN+rVV10 would make the whole slab a magnet. So that method ran without spin, and its energy includes rev-vdW-DF2's change with spin, of -0.05 eV.", "The clean face's top has a moment, but r²SCAN+rVV10 would make the whole slab a magnet. So that method ran without spin, and its energy includes rev-vdW-DF2's change with spin, of -0.07 eV."]}, "run_times": ["a search for a fragment's layers with the learned potential PET-MAD (137 atoms): 1,607 s on 16 vCPUs (AMD EPYC).", "anneals by molecular dynamics, and relaxations with a learned potential, and not DFT (112 atoms): 58 s on one shared H100.", "relaxations with a learned potential, and not DFT (112 atoms): 1 s on one shared H100.", "rev-vdW-DF2 relaxation of a slab in our DFT code, 4 runs (112 atoms): 64 to 84 s each on 16 vCPUs (AMD EPYC).", "rev-vdW-DF2 single point on a slab in our DFT code, with a search for lower electronic states, 4 runs (112 to 155 atoms): 44 to 810 s each on 16 vCPUs (AMD EPYC).", "a search for a fragment's poses with the learned potential PET-MAD (143 atoms): 920 s on 16 vCPUs (AMD EPYC).", "a search for a step's saddles with the learned potential PET-MAD, 3 runs (143 to 155 atoms): 3,641 to 10,235 s each on 16 vCPUs (AMD EPYC).", "a search for a fragment's poses among spectators with the learned potential PET-MAD (155 atoms): 788 s on 16 vCPUs (AMD EPYC).", "a run of our DFT code that needed more memory (155 atoms): 2,492 s on 16 vCPUs (AMD EPYC).", "rev-vdW-DF2 search for a saddle and its ends in our DFT code, with the learned potential PET-MAD choosing the steps (155 atoms): 8,069 s on 32 vCPUs (AMD EPYC).", "r²SCAN+rVV10 single point on a slab in our DFT code, with a search for lower electronic states, 2 runs (112 to 155 atoms): 355 to 743 s each on 16 vCPUs (AMD EPYC).", "optB88-vdW single point on a slab in our DFT code, with a search for lower electronic states (112 atoms): 88 s on 16 vCPUs (AMD EPYC).", "RPBE single point on a slab in our DFT code, with a search for lower electronic states (112 atoms): 94 s on 16 vCPUs (AMD EPYC).", "rev-vdW-DF2 single point on a slab in our DFT code, with a search for lower electronic states (155 atoms): 512 s on 32 vCPUs (AMD EPYC).", "optB88-vdW single point on a slab in our DFT code, with a search for lower electronic states (155 atoms): 576 s on 32 vCPUs (AMD EPYC).", "RPBE single point on a slab in our DFT code, with a search for lower electronic states (155 atoms): 428 s on 32 vCPUs (AMD EPYC).", "rev-vdW-DF2 force constants of an adsorbate by finite differences in our DFT code, 8 runs (155 atoms): 3,009 to 4,071 s each on 16 vCPUs (AMD EPYC)."]}